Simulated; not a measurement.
{"material": "amorphous ZnSnO₃", "defect": "interstitial B", "method": "These results are calculated by density functional theory, in the hybrid HSE06 unless a key names another functional. The film is modelled by 6 periodic cells, with no surface, which were chosen from 8 for a low energy and a wide gap. First the learned potential PET-MAD-S 1.6 quenched them from the melt at about 60 K/ps, with springs to keep hot anions from pairing. r²SCAN then aged each by keeping whichever of over 100 local disturbances lowered it, and r²SCAN+rVV10 relaxed it to zero stress. Plain r²SCAN then relaxed its atoms once more. Each site is a random hollow of a cell. The film only relaxes about the defect, and isn't melted or annealed with it, so an impurity that was there during growth may be bonded otherwise. The search can move the defect by a bond or more, and to another place at each charge. Our plane-wave PAW DFT code relaxed each charge at fixed volume and spin, first in r²SCAN (500 eV) from distorted starts and from the neighbouring charges' structures, and then in HSE06 (450 eV) from the best of those, at the k-point (¼, ¼, ¼), with Γ too for the band edges. Spin–orbit coupling and zero-point motion are left out. Charged cells have Kumagai and Oba's correction, and vertical levels that of Gake et al., both in our own code, with the film's dielectric constants from perturbation theory in r²SCAN, at Γ in one to three of its cells.", "known_error": "In our tests, mostly on vacancies, H and main-group guests in oxides and nitrides, a site's thermodynamic level in HSE06 moved by 0.05 eV in VASP at the same structures (root mean square), by 0.2 in a cell four times as large, and by 0.2 with 60% more starts, which moved a mean of six sites by 0.1. Most hardly moved, and a few by 1 eV or more. Those starts moved HSE06's vertical levels by 0.4 eV, and formation energies in both HSE06 and r²SCAN by 0.2, apart from two sites in Si₃N₄. Where we compared them, HSE06's gaps of such cells lay from about 1.5 eV under measured ones (SiO₂ and AlN) to about 1 over (Nb₂O₅), so whether a level near an edge is in a real film's gap isn't settled.", "check_against_measurements": "In HSE06, eleven vertical levels in amorphous oxides were 0.9 eV from measured absorption, photoemission and detrapping energies (root mean square), which misses our bar of 0.6, though an absorption also has the attraction that these leave out. The error in a change was 1.2 eV, against 2.1 for predicting none. HSE06's thermodynamic levels in two silicate glasses failed against redox potentials in melts: under 80% of pairs were in order, and changes were worse than predicting none. A melt compensates each charge and these cells don't, and the errors follow the defect's charge, by about 1 eV for each unit.", "definitions": "A level is the Fermi level at which two relaxed charges are equal in energy, whatever barrier lies between them. A vertical level keeps the atoms of its first charge, and has no attraction between electron and hole. Each method's edges are its own highest filled and lowest empty levels of the same cell with nothing added. They can be tail states, and they and the film's own traps can lie on the miscoordinated atoms that a fast quench leaves. U is the level at which a charge gains an electron less that at which it loses one. It is given only at sites where every carrier is on or beside the defect, and the spin on the B changes in both steps with no bond between anions made or broken, so its mean needn't be the difference of the mean levels. A carrier counts as spread if under about half of it lies in a sphere of 15 atoms' volume. So small a cell can't hold a shallow, hydrogen-like state. A state with no unpaired electron is spin-restricted. Each method has its own state of each charge, which is the lowest that it found, except that one with a spread carrier has to be 0.7 eV lower to count, and one with a carrier trapped elsewhere 0.5 eV. Charges that weren't tried can be lower, as the film itself can trap further carriers. A bond is any contact within 0.45 Å of the covalent radii's sum that no third atom bridges at over 80°. Formation energies have the Fermi level at the method's own valence edge, and exchange atoms with α-rhombohedral B. They leave out what the glass itself gained, where undoing the defect shows a gain. If the B held all the change, its formal valence would be the charge. An atom's spin or share is that in its Voronoi cell.", "charges_tried": ["+3", "+2", "+1"], "site": "1 of 6", "place_angstrom": [0.62, 8.84, 2.28], "the_host_cells_atoms_by_number_of_bonds_in_r2scan": {"O": {"2": 1, "3": 37, "4": 25}, "Sn": {"4": 1, "5": 3, "6": 17}, "Zn": {"4": 13, "5": 8}}, "structure_before_relaxing_made_from_the_r2scan_host": {"lattice_angstrom": [[10.799, 0.252, 0.291], [0.252, 10.941, -0.074], [0.291, -0.074, 10.643]], "positions_angstrom": {"O1": [6.51, 0.92, 1.59], "O2": [8.51, 8.46, 8.79], "O3": [3.35, 7.03, 10.05], "O4": [1.83, 7.25, 5.17], "O5": [8.7, 5.5, 8.69], "O6": [9.95, 6.02, 1.6], "O7": [6.91, 10.3, 9.82], "O8": [4.83, 1.74, 10.33], "O9": [7.88, 2.51, 9.58], "O10": [3.38, 1.54, 7.78], "O11": [5.25, 3.6, 7.55], "O12": [9.6, 1.03, 5.96], "O13": [0.93, 9.76, 4.57], "O14": [3.6, 4.59, 0.73], "O15": [1.62, 7.01, 1.68], "O16": [9.94, 3.93, 10.55], "O17": [7.92, 3.6, 6.75], "O18": [5.85, 6.64, 6.92], "O19": [7.98, 9.49, 5.99], "O20": [0.37, 5.46, 3.86], "O21": [3.72, 10.07, 10.21], "O22": [7.04, 3.66, 1.33], "O23": [10.04, 3.41, 4.67], "O24": [1.67, 1.72, 10.28], "O25": [6.2, 4.75, 9.78], "O26": [8.6, 6.66, 6.14], "O27": [9.25, 11.02, 8.39], "O28": [8.6, 8.75, 1.28], "O29": [1.96, 3.29, 6.01], "O30": [10.8, 5.48, 7.01], "O31": [9.49, 2.58, 2.19], "O32": [4.8, 1.53, 5.27], "O33": [3.15, 5.47, 6.84], "O34": [3.21, 10.28, 5.42], "O35": [1.3, 3.38, 1.96], "O36": [5.71, 9.14, 1.21], "O37": [1.4, 10.39, 7.95], "O38": [10.59, 8.8, 6.87], "O39": [5.91, 4.59, 4.98], "O40": [3.18, 5.03, 4.1], "O41": [9.2, 10.91, 3.46], "O42": [5.79, 10.15, 3.89], "O43": [6.98, 7.64, 3.64], "O44": [5.98, 7.48, 9.57], "O45": [0.38, 8.91, 0.02], "O46": [1.98, 4.32, 9.0], "O47": [11.11, 6.68, 9.24], "O48": [5.64, 9.64, 7.41], "O49": [2.97, 8.11, 7.64], "O50": [1.06, 10.74, 1.96], "O51": [4.67, 7.82, 4.86], "O52": [1.94, 1.51, 4.16], "O53": [9.42, 0.45, 0.53], "O54": [4.78, 3.0, 2.86], "O55": [8.41, 5.19, 3.49], "O56": [4.76, 6.61, 2.02], "O57": [3.22, 8.94, 2.57], "O58": [7.09, 2.25, 4.18], "O59": [9.94, 8.42, 3.5], "O60": [6.85, 1.24, 7.35], "O61": [3.83, 0.55, 2.27], "O62": [10.58, 2.77, 7.88], "O63": [7.37, 6.58, 0.84], "Sn64": [2.48, 10.59, 3.38], "Sn65": [10.82, 4.52, 8.84], "Sn66": [9.68, 7.17, 7.73], "Sn67": [8.8, 1.93, 7.72], "Sn68": [8.12, 4.8, 10.51], "Sn69": [9.74, 9.96, 5.19], "Sn70": [7.51, 10.16, 7.87], "Sn71": [2.51, 0.41, 9.1], "Sn72": [6.2, 2.79, 5.97], "Sn73": [8.1, 1.92, 0.8], "Sn74": [10.1, 9.98, 1.9], "Sn75": [10.3, 4.42, 2.87], "Sn76": [1.59, 5.22, 5.44], "Sn77": [5.09, 10.94, 0.46], "Sn78": [5.5, 1.13, 3.38], "Sn79": [1.82, 8.97, 6.3], "Sn80": [7.45, 8.41, 10.55], "Sn81": [4.7, 6.2, 0.04], "Sn82": [5.17, 8.38, 2.98], "Sn83": [8.53, 7.08, 2.59], "Sn84": [4.56, 5.96, 5.49], "Zn85": [5.11, 9.93, 5.66], "Zn86": [2.45, 8.61, 0.64], "Zn87": [6.69, 4.13, 3.25], "Zn88": [0.41, 2.14, 5.58], "Zn89": [4.82, 8.05, 8.12], "Zn90": [9.0, 1.83, 4.1], "Zn91": [2.35, 6.45, 8.49], "Zn92": [0.93, 7.38, 3.45], "Zn93": [10.67, 10.22, 9.44], "Zn94": [3.22, 3.55, 7.62], "Zn95": [0.45, 1.55, 1.29], "Zn96": [11.11, 7.16, 0.51], "Zn97": [2.97, 1.35, 5.91], "Zn98": [5.0, 3.22, 0.96], "Zn99": [6.78, 5.19, 7.82], "Zn100": [5.9, 2.32, 8.89], "Zn101": [7.08, 7.7, 5.61], "Zn102": [2.95, 5.79, 2.3], "Zn103": [2.87, 3.06, 3.32], "Zn104": [9.0, 4.88, 5.54], "Zn105": [2.08, 3.57, 0.09], "B106": [0.62, 8.84, 2.28]}}, "gap_in_hse06_ev": 2.4, "gap_in_r2scan_ev": 1.2, "levels": [{"charges": "+3/+2", "above_valence_edge_in_hse06_ev": null, "below_conduction_edge_in_hse06_ev": null, "notes_on_hse06": ["Here there is no value, as a carrier is spread over the cell at charge +2."]}, {"charges": "+2/+1", "above_valence_edge_in_hse06_ev": null, "below_conduction_edge_in_hse06_ev": null, "notes_on_hse06": ["Here there is no value, as a carrier is spread over the cell at charge +2 and +1."]}], "states_in_hse06": [{"charge": "+3", "unpaired_electrons": 0, "lowest_of_the_charges_tried_at_fermi_levels": "throughout the gap", "formation_energy_in_r2scan_ev": -6.78, "correction_included_in_hse06_ev": 0.88, "bonds_of_the_added_B": "O at 1.39, O at 1.51, O at 1.51, O at 1.54 Å", "unpaired_electrons_tried_in_either_method": [0], "starts": {"HSE06": 1, "r²SCAN": 10}, "largest_force_ev_per_angstrom": 0.04, "relaxed_positions_of_atoms_that_moved_over_0.15_angstrom": {"O3": [2.98, 6.94, 10.29], "O4": [1.75, 7.31, 5.36], "O6": [10.41, 6.2, 1.8], "O9": [8.07, 2.58, 9.66], "O13": [0.93, 9.76, 4.72], "O15": [1.53, 7.17, 2.13], "O16": [10.03, 4.21, 10.69], "O20": [0.43, 5.56, 3.67], "O26": [8.73, 6.68, 6.07], "O35": [1.24, 3.21, 1.86], "O38": [10.58, 8.88, 7.06], "O40": [3.23, 5.43, 4.2], "O41": [9.34, 10.7, 3.58], "O44": [5.77, 7.5, 9.67], "O49": [3.04, 8.19, 7.75], "O50": [1.13, 10.56, 1.94], "O54": [4.66, 2.99, 2.69], "O55": [8.52, 5.17, 3.25], "O59": [10.15, 8.02, 3.28], "O63": [7.55, 6.53, 0.73], "Sn64": [2.41, 10.51, 3.51], "Sn69": [9.81, 10.06, 5.44], "Sn74": [10.14, 9.8, 1.97], "Sn81": [4.48, 6.22, 0.07], "Sn82": [5.34, 8.39, 3.01], "Sn84": [4.66, 5.97, 5.6], "Zn86": [2.35, 8.8, 0.73], "Zn87": [6.89, 4.1, 3.21], "Zn92": [2.65, 7.4, 3.67], "Zn95": [0.34, 1.32, 1.15], "Zn96": [11.4, 7.13, 0.36], "Zn98": [5.15, 3.21, 0.63], "Zn100": [5.33, 1.91, 8.46], "Zn102": [4.03, 4.87, 2.61], "Zn103": [2.76, 2.42, 2.78], "Zn104": [9.12, 4.86, 5.66], "B106": [0.34, 6.68, 2.65]}}, {"charge": "+2", "unpaired_electrons": 1, "carriers": "some spread over the cell", "bonds_of_the_added_B": "O at 1.39, O at 1.50, O at 1.51, O at 1.54 Å", "atoms_with_most_spin": [{"atom": "Sn73", "spin": 0.04, "from_the_added_atom_angstrom": 6.3, "bonds": "O at 2.00, O at 2.02, O at 2.02, O at 2.06, O at 2.13 Å"}], "other_minima": [{"uncorrected_energy_over_this_in_hse06_ev": 0.32, "unpaired_electrons": 1}], "unpaired_electrons_tried_in_either_method": [1], "starts": {"HSE06": 3, "r²SCAN": 25}, "largest_force_ev_per_angstrom": 0.022, "relaxed_positions_of_atoms_that_moved_over_0.15_angstrom": {"O3": [2.98, 6.94, 10.29], "O4": [1.75, 7.31, 5.36], "O6": [10.4, 6.2, 1.8], "O9": [8.07, 2.59, 9.66], "O15": [1.53, 7.17, 2.14], "O16": [10.04, 4.21, 10.69], "O20": [0.43, 5.56, 3.67], "O26": [8.74, 6.68, 6.06], "O35": [1.25, 3.21, 1.86], "O38": [10.58, 8.88, 7.05], "O40": [3.24, 5.44, 4.2], "O41": [9.34, 10.7, 3.57], "O44": [5.77, 7.5, 9.67], "O49": [3.04, 8.2, 7.74], "O50": [1.14, 10.56, 1.94], "O54": [4.66, 2.99, 2.7], "O55": [8.52, 5.16, 3.25], "O59": [10.15, 8.02, 3.29], "O63": [7.56, 6.53, 0.73], "Sn64": [2.41, 10.51, 3.5], "Sn69": [9.8, 10.06, 5.44], "Sn74": [10.15, 9.79, 1.96], "Sn75": [10.33, 4.29, 2.79], "Sn81": [4.48, 6.22, 0.07], "Sn82": [5.34, 8.38, 3.01], "Sn84": [4.67, 5.97, 5.61], "Zn86": [2.35, 8.8, 0.73], "Zn87": [6.89, 4.1, 3.2], "Zn92": [2.65, 7.4, 3.67], "Zn95": [0.34, 1.32, 1.15], "Zn96": [11.41, 7.12, 0.36], "Zn98": [5.15, 3.21, 0.63], "Zn100": [5.34, 1.91, 8.47], "Zn101": [7.23, 7.71, 5.61], "Zn102": [4.03, 4.87, 2.61], "Zn103": [2.76, 2.42, 2.79], "Zn104": [9.12, 4.86, 5.64], "B106": [0.34, 6.67, 2.65]}}, {"charge": "+1", "unpaired_electrons": 0, "carriers": "some spread over the cell", "bonds_of_the_added_B": "O at 1.39, O at 1.50, O at 1.51, O at 1.54 Å", "other_minima": [{"uncorrected_energy_over_this_in_hse06_ev": 0.32, "unpaired_electrons": 0}], "unpaired_electrons_tried_in_either_method": [0, 2], "starts": {"HSE06": 2, "r²SCAN": 41}, "largest_force_ev_per_angstrom": 0.01, "relaxed_positions_of_atoms_that_moved_over_0.15_angstrom": {"O3": [2.98, 6.94, 10.3], "O4": [1.75, 7.31, 5.37], "O6": [10.4, 6.2, 1.8], "O9": [8.08, 2.6, 9.65], "O15": [1.52, 7.17, 2.14], "O16": [10.05, 4.22, 10.69], "O20": [0.43, 5.57, 3.67], "O26": [8.75, 6.68, 6.04], "O35": [1.25, 3.21, 1.86], "O38": [10.57, 8.88, 7.04], "O40": [3.24, 5.45, 4.2], "O41": [9.33, 10.7, 3.57], "O44": [5.77, 7.5, 9.67], "O49": [3.04, 8.2, 7.75], "O50": [1.14, 10.55, 1.93], "O54": [4.66, 2.99, 2.7], "O55": [8.52, 5.16, 3.26], "O59": [10.15, 8.02, 3.3], "O63": [7.56, 6.53, 0.73], "Sn64": [2.41, 10.52, 3.5], "Sn69": [9.8, 10.06, 5.43], "Sn74": [10.15, 9.79, 1.96], "Sn75": [10.33, 4.29, 2.78], "Sn81": [4.48, 6.21, 0.07], "Sn82": [5.34, 8.38, 3.01], "Sn84": [4.67, 5.98, 5.61], "Zn86": [2.35, 8.8, 0.73], "Zn87": [6.88, 4.1, 3.2], "Zn92": [2.64, 7.4, 3.67], "Zn95": [0.34, 1.32, 1.14], "Zn96": [11.41, 7.11, 0.35], "Zn98": [5.15, 3.21, 0.64], "Zn100": [5.34, 1.92, 8.47], "Zn101": [7.23, 7.71, 5.61], "Zn102": [4.04, 4.86, 2.62], "Zn103": [2.76, 2.42, 2.8], "Zn104": [9.12, 4.86, 5.63], "B106": [0.33, 6.68, 2.66]}}]}